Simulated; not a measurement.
{"material": "LaRhSi3", "space_group": "I4mm (107)", "method": "Plane-wave PAW DFT in our DFT code, on a perfect, fully ordered crystal, which may really be disordered, or stable only at another pressure or temperature. The main method, r²SCAN, relaxed it at 0 K within its space group, and searched its primitive cell for a lower electronic or magnetic state. Its Fermi surface is in r²SCAN, PBEsol, LAK (the meta-GGA of Lebeda, Aschebrock and Kümmel), HSE06 and r²SCAN with spin–orbit coupling, all from that structure and any moments, with no further search. Spin–orbit coupling is left out unless it's named. The interpolated bands were cut into sheets at a row of energies, for a thermal mean at 295 K, and Chambers's formula was summed over the electrons' semiclassical orbits on them, without magnetic breakdown. Except in any section on phonons, the scattering isn't calculated. Every state is assumed to have either the same mean free path λ or the same relaxation time, whose size then cancels from the weak-field Hall coefficient.", "definitions": "The Hall tensor R is that of E = (R B) × J, and is negative for electrons. Its mean is a third of its trace. The Hall density is 1/|eR|, from that mean, and counts the carriers only for a single round pocket. ρλ is the resistivity times an equal path, and its mean is that of the mean conductivity. The Hall mobility is the size of the mean R over the mean resistivity, so in an anisotropic metal it mixes directions. It's left out where the anisotropy is extreme, or puts it above the mobility for every choice of axes. The ballistic conductance is per area of the named plane. x lies along a, y in the plane of a and b, and z at right angles to both.", "tests": "Our tests, as shares of a Hall tensor's largest component (or of 0.5e-10 m³/C, if that is more), for assumed scattering: in the main method, finer meshes and sheets moved about 4,000 metals' tensors at 0 K by a median 0.3%, about one in 100 by over 10%, and the worst by 56%. Our own sum over the triangles stands in for the orbits where the usual sheets failed, where ρλ differs over tenfold between directions, or where the tensors at 0 and 295 K lie very far apart. In PBEsol, VASP with BoltzTraP2 repeated 131 cells of up to 8 atoms within a median 2.5% for equal paths and 5% for equal times, though a tenth were over about 20% off, and the worst 73%. The finer settings moved the mean transverse magnetoresistance at 100 T nm by a median 0.3% of itself and up to 20%, where it's over 0.001%. HSE06's k-mesh is twice as coarse as the others', and neither it nor the phonons' meshes were tested.", "lab_check": "Our Hall coefficients missed their lab check, which was fixed beforehand for equal paths. In 15 nonmagnetic compounds at room temperature, two of them silicides and none an aluminide, the main method's differed from the measured ones by a median 59%, with one sign wrong, and 5 of 14 elements' signs were wrong too. For equal times the compounds' differed by 57%, with no sign wrong. With the phonons' own scattering they differed by 39%, with no sign wrong, in the 14 that gave a value. Most of the measurements are of films or were read off figures, and three doubtful ones were left out. Other studies of three of our worst misses, which we looked for only afterwards, differ from those used by up to tenfold and lie nearer to ours, so these figures may overstate our errors up to twofold.", "series": ["Crystals in I4mm with 1 La, 1+2 Si and 1 X in the primitive cell: Hall coefficients"], "doubts": ["Some of these results are doubtful; see the notes after them."], "with_the_phonons'_scattering": "Its phonons weren't calculated, so its stability is unchecked too.", "Hall_coefficient_at_295_K_for_assumed_scattering_1e-10_m3_C": {"r²SCAN": {"equal_mean_free_paths": {"field along a": 0.467, "field along c": 2.19, "mean": 1.04}, "equal_relaxation_times": {"field along a": 1.28, "field along c": 4.24, "mean": 2.27}}, "PBEsol": {"equal_mean_free_paths": {"field along a": 0.349, "field along c": 3.13, "mean": 1.28}, "equal_relaxation_times": {"field along a": 1.15, "field along c": 4.8, "mean": 2.37}}, "LAK": {"equal_mean_free_paths": {"field along a": 0.417, "field along c": 2.24, "mean": 1.02}, "equal_relaxation_times": {"field along a": 1.25, "field along c": 4.2, "mean": 2.23}}, "HSE06": {"equal_mean_free_paths": {"field along a": 0.143, "field along c": 2.45, "mean": 0.913}, "equal_relaxation_times": {"field along a": 1.09, "field along c": 4.06, "mean": 2.08}}, "r²SCAN with spin–orbit coupling": {"equal_mean_free_paths": {"field along a": 0.49, "field along c": 2.27, "mean": 1.08}, "equal_relaxation_times": {"field along a": 1.21, "field along c": 3.8, "mean": 2.08}}}, "its_mean_for_equal_paths": {"sign": "All 5 methods with a value have it positive, though they share that assumption.", "range_across_methods_1e-10_m3_C": 0.367, "as_percent_of_their_mean_size": 34.0}, "from_that_mean": {"r²SCAN": {"sign": "as of holes", "Hall_density_1e22_per_cm3": 5.99, "Hall_density_per_atom": 1.08, "Hall_mobility_for_each_nm_of_path_cm2_V_s": 0.608}, "PBEsol": {"sign": "as of holes", "Hall_density_1e22_per_cm3": 4.89, "Hall_density_per_atom": 0.881, "Hall_mobility_for_each_nm_of_path_cm2_V_s": 0.738}, "LAK": {"sign": "as of holes", "Hall_density_1e22_per_cm3": 6.1, "Hall_density_per_atom": 1.1, "Hall_mobility_for_each_nm_of_path_cm2_V_s": 0.597}, "HSE06": {"sign": "as of holes", "Hall_density_1e22_per_cm3": 6.83, "Hall_density_per_atom": 1.23, "Hall_mobility_for_each_nm_of_path_cm2_V_s": 0.521}, "r²SCAN with spin–orbit coupling": {"sign": "as of holes", "Hall_density_1e22_per_cm3": 5.77, "Hall_density_per_atom": 1.04, "Hall_mobility_for_each_nm_of_path_cm2_V_s": 0.627}}, "by_band_in_r²SCAN_for_equal_paths": {"about": "The bands near the Fermi level, upwards in energy, but for those with next to no part. Two that a screw axis sticks together on a face of the zone count as one.", "bands": [{"percent_of_the_conductivity": 13.6, "part_of_the_mean_Hall_coefficient_1e-10_m3_C": 1.75}, {"percent_of_the_conductivity": 34.6, "part_of_the_mean_Hall_coefficient_1e-10_m3_C": 1.88}, {"percent_of_the_conductivity": 51.8, "part_of_the_mean_Hall_coefficient_1e-10_m3_C": -2.58}]}, "magnetoresistance": {"about": "The rise of the resistivity in a field, in % and to no finer than 0.001, for equal paths. It depends only on the field times the path. A mean is over fields and currents along x, y and z. These values have no lab check.", "transverse_mean": {"r²SCAN": {"100 T nm": 0.81, "1000 T nm": 31.0}, "PBEsol": {"100 T nm": 0.95, "1000 T nm": 33.0}, "LAK": {"100 T nm": 0.79, "1000 T nm": 31.0}, "HSE06": {"100 T nm": 0.78, "1000 T nm": 31.0}, "r²SCAN with spin–orbit coupling": {"100 T nm": 0.84, "1000 T nm": 31.0}}, "longitudinal_mean": {"r²SCAN": {"100 T nm": 0.37, "1000 T nm": 13.0}, "PBEsol": {"100 T nm": 0.38, "1000 T nm": 12.0}, "LAK": {"100 T nm": 0.35, "1000 T nm": 12.0}, "HSE06": {"100 T nm": 0.34, "1000 T nm": 11.0}, "r²SCAN with spin–orbit coupling": {"100 T nm": 0.38, "1000 T nm": 13.0}}, "in_r²SCAN_at_100_T_nm": {"field along x": {"current along x": 0.45, "current along y": 0.74, "current along z": 0.58}, "field along y": {"current along x": 0.74, "current along y": 0.45, "current along z": 0.58}, "field along z": {"current along x": 1.1, "current along y": 1.1, "current along z": 0.21}}}, "Fermi_surface": {"r²SCAN": {"rho_lambda_1e-16_ohm_m2": {"along a": 16.6, "along c": 18.3, "mean": 17.1}, "mean_speed_1e5_m_s": 6.3, "ballistic_conductance_1e15_S_m2": {"(001)": 0.396, "(100)": 0.433, "(110)": 0.448, "(101)": 0.444, "(111)": 0.447}}, "PBEsol": {"rho_lambda_1e-16_ohm_m2": {"along a": 16.4, "along c": 19.3, "mean": 17.3}, "mean_speed_1e5_m_s": 5.81, "ballistic_conductance_1e15_S_m2": {"(001)": 0.38, "(100)": 0.434, "(110)": 0.448, "(101)": 0.442, "(111)": 0.447}}, "LAK": {"rho_lambda_1e-16_ohm_m2": {"along a": 16.6, "along c": 18.2, "mean": 17.1}, "mean_speed_1e5_m_s": 6.44, "ballistic_conductance_1e15_S_m2": {"(001)": 0.397, "(100)": 0.432, "(110)": 0.448, "(101)": 0.444, "(111)": 0.448}}, "HSE06": {"rho_lambda_1e-16_ohm_m2": {"along a": 16.8, "along c": 19.1, "mean": 17.5}, "mean_speed_1e5_m_s": 7.31, "ballistic_conductance_1e15_S_m2": {"(001)": 0.382, "(100)": 0.424, "(110)": 0.441, "(101)": 0.434, "(111)": 0.44}}, "r²SCAN with spin–orbit coupling": {"rho_lambda_1e-16_ohm_m2": {"along a": 16.7, "along c": 18.4, "mean": 17.2}, "mean_speed_1e5_m_s": 6.26, "ballistic_conductance_1e15_S_m2": {"(001)": 0.394, "(100)": 0.43, "(110)": 0.445, "(101)": 0.441, "(111)": 0.445}}}, "at_0_K": {"Hall_coefficient_1e-10_m3_C": {"r²SCAN": {"equal_mean_free_paths": {"field along a": 0.53, "field along c": 1.81, "mean": 0.957}, "equal_relaxation_times": {"field along a": 1.33, "field along c": 4.27, "mean": 2.31}}}, "largest_change_of_a_component_with_finer_meshes_and_sheets_in_r²SCAN": {"equal_mean_free_paths": {"1e-10_m3_C": 0.001, "percent_of_the_largest_component": 0.0}, "equal_relaxation_times": {"1e-10_m3_C": 0.002, "percent_of_the_largest_component": 0.0}}}, "copper_calculated_likewise": {"Hall_coefficient_at_295_K_1e-10_m3_C": {"with_the_phonons'_scattering": {"r²SCAN": -0.399, "PBEsol": -0.389, "RPBE": -0.477}, "equal_mean_free_paths": {"r²SCAN": -0.357, "PBEsol": -0.358, "LAK": -0.35, "HSE06": -0.375}, "equal_relaxation_times": {"r²SCAN": -0.452, "PBEsol": -0.453, "LAK": -0.444, "HSE06": -0.472}}, "transverse_magnetoresistance_at_100_T_nm_percent": {"r²SCAN": 0.027, "PBEsol": 0.027, "LAK": 0.027, "HSE06": 0.028}}, "structure_in_r²SCAN": {"conventional_cell": {"lengths_A": [4.2723, 4.2723, 9.8678], "angles_deg": [90.0, 90.0, 90.0]}, "primitive_vectors_A": [[-2.1362, 2.1362, 4.9339], [2.1362, -2.1362, 4.9339], [2.1362, 2.1362, -4.9339]], "fractional_sites": [["La", 0.0005, 0.0005, 0.0], ["Rh", 0.3455, 0.3455, 0.0], ["Si", 0.5884, 0.5884, 0.0], ["Si", 0.7382, 0.2382, 0.5], ["Si", 0.2382, 0.7382, 0.5]]}, "notes_on_the_results": {"doubts": ["In r²SCAN its bands' parts of the mean Hall coefficient for equal paths nearly cancel, so unequal scattering could change even its sign."]}, "run_times": ["r²SCAN relaxation of the crystal, with a search for lower electronic states, in our DFT code (5 atoms): 269 s on 32 vCPUs (AMD EPYC).", "r²SCAN Fermi sheets at 295 K, with their orbits in a magnetic field, in our DFT code (5 atoms): 75 s on 16 vCPUs (Intel Xeon).", "r²SCAN Fermi sheets at 0 K, with their orbits in a magnetic field, in our DFT code, 2 runs (5 atoms): 26 to 30 s each on 16 vCPUs (AMD EPYC 9R45, Intel Xeon).", "PBEsol Fermi sheets at 295 K, with their orbits in a magnetic field, in our DFT code (5 atoms): 53 s on 16 vCPUs (Intel Xeon).", "LAK Fermi sheets at 295 K, with their orbits in a magnetic field, in our DFT code (5 atoms): 71 s on 16 vCPUs (AMD EPYC 9755).", "HSE06 Fermi sheets at 295 K, with their orbits in a magnetic field, in our DFT code (5 atoms): 95 s on 16 vCPUs (Intel Xeon).", "r²SCAN with spin–orbit coupling Fermi sheets at 295 K, with their orbits in a magnetic field, in our DFT code (5 atoms): 301 s on 16 vCPUs (Intel Xeon)."]}